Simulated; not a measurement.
{"formula": "Rb2TlZn2F7", "space_group": "I4/mmm", "property": "effective masses", "method": {"name": "r²SCAN without spin–orbit coupling or phonons, as the bare bands' conductivity masses, averaged over each edge's carriers at 300 K", "program": "The DFT code and BoltzTraP2 26.3.1", "known_error": "In our tests against HSE06 with spin–orbit coupling, r²SCAN's mean masses were 8% off for the electrons of 12 semiconductors and 13% off for the holes of nine, which were mostly too light."}, "notes": ["A carrier's mass is the harmonic mean over directions.", "The distance to the next band is the least at one k-point, among the states within 0.1 eV of the edge.", "Spin–orbit coupling on its heavy atoms can change the masses markedly.", "Values are capped at 50 mₑ. A heavier mass is only rough, and the interpolation's noise can make it far too light.", "Coordinates of k are in the reciprocal axes of the conventional cell.", "The remaining notes are on the crystal's structure and ground state.", "Without spin–orbit coupling, the gap in r²SCAN of a halide of Tl or Pb is typically about 10% too narrow."], "values": {"electron_mass_mₑ": 0.6, "electron_masses_by_direction_mₑ": {"in the ab plane": 0.59, "along c": 0.63}, "electron_density_of_states_mass_mₑ": 0.59, "effective_density_of_conduction_states_at_300_K_per_cm3": 1.2e+19, "conduction_bottom_at": "zone-boundary point k = (0, 0, 1)", "distance_to_the_next_conduction_band_eV": 0.66, "hole_mass_mₑ": 1.9, "hole_masses_by_direction_mₑ": {"in the ab plane": 1.3, "along c": "over 50"}, "hole_density_of_states_mass_mₑ": 4.8, "effective_density_of_valence_states_at_300_K_per_cm3": 2.6e+20, "valence_top_at": "zone-boundary point k = (0.5, 0, 0.5)", "distance_to_the_next_valence_band_eV": 0.55}, "structure": {"cell": {"a": 4.128, "c": 21.912}, "sites": [["Rb", "4e", 0, 0, 0.1852], ["Tl", "2a", 0, 0, 0], ["Zn", "4e", 0, 0, 0.4061], ["F", "2b", 0, 0, 0.5], ["F", "4e", 0, 0, 0.3144], ["F", "8g", 0, 0.5, 0.0943]], "relaxed_in": "r²SCAN", "starting_structure": "a calculated one from the Alexandria database"}, "ground_state": {"method": "r²SCAN", "program": "dft", "energy_above_hull_meV_per_atom": 17, "magnetic_order": "none"}, "notes_on_the_results": {"notes": ["Holes, whose edge lies at the zone-boundary point k = (0.5, 0, 0.5): 1.30 mₑ in the ab plane and 95000 along c, with a harmonic mean of 1.94. Their density-of-states mass, with all bands and valleys, is 4.76 mₑ. At the edge's own wavevector, the next band lies 0.65 eV lower. Among the states within 0.1 eV of the edge, that vertical distance falls to about 0.55 eV."]}, "run_times": {"this_property": ["r²SCAN single point with band energies, 2 runs (12 atoms, 64 k-points): 5 s (bands at 1 k-point) and 12 s (bands at 40 k-points) on 4 vCPUs (Intel Xeon).", "r²SCAN single point with band energies, 4 runs (12 atoms, 64 k-points): from 7 s (bands at 167 k-points) to 17 s (bands at 320 k-points) on 16 vCPUs (Intel Xeon), summing to 52 s.", "BoltzTraP2, band interpolation and Boltzmann transport (12 atoms, 2 bands, 369 irreducible k-points): 3 s on 4 vCPUs (AMD EPYC).", "Together these used 15 vCPU-minutes."]}}